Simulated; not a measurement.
{"formula": "K2SrThS4", "space_group": "P2/m", "property": "relaxed structure and formation energy", "method": {"name": "r²SCAN+rVV10", "program": "our DFT code"}, "notes": ["A learned potential took the relaxation's first steps, and DFT finished it. No distortion of lower symmetry was looked for, except any that an order of spins or orbitals brings, so the crystal may be unstable against one.", "The values with spin–orbit coupling rest on a further run, with no atom moved. All the others leave it out. In our tests on ThN and ThTe, the coupling raised the formation energy by 0.01 eV per atom in our DFT code, but by 0.06 and 0.03 in VASP.", "The hull is built from a list of measured and predicted phases of these elements, in the same method. Most of those were relaxed by a learned potential and then loosely by DFT, which in a few left the potential's cell as it was.", "In our tests the cohesive energies of Th to Cm missed by up to 1 eV per atom.", "A label such as K1 counts that element's sites, in the structure's order.", "The formation energy is relative to bcc K, fcc Sr (ferromagnetic in r²SCAN+rVV10, unlike the real metal; the moments lower that metal by about 8 meV per Sr atom), fcc Th and orthorhombic S₈.", "Our list of phases has no other structure of this formula, so none was compared.", "Thorium has no stable isotope, so this crystal is radioactive.", "The gap in r²SCAN+rVV10 is typically 20 to 30% too narrow, by our tests."], "values": {"formation_energy_eV_per_atom": -2.101, "energy_above_hull_meV_per_atom": 10, "cohesive_energy_eV_per_atom": 4.91, "band_gap_eV": 2.72, "gap_is_direct": false, "least_direct_gap_eV": 2.73, "density_g_per_cm3": 3.84, "volume_Å3_per_atom": 28.4, "magnetic_order": "none", "formation_energy_with_spin_orbit_eV_per_atom": -2.101, "band_gap_with_spin_orbit_eV": 2.71, "least_direct_gap_with_spin_orbit_eV": 2.71, "dimensions_of_bonding": 3, "is_polar": false, "nearest_neighbours_Å": {"Th–S": 2.76, "Sr–S": 2.97, "K–S": 3.14}, "neighbours": {"K1": "6 S (4 at 3.28 and 2 at 3.34 Å) [KS₆ octahedron, angles 81 to 99°]", "K2": "6 S (2 at 3.14 and 4 at 3.17 Å) [KS₆ octahedron, angles 79 to 101°]", "Sr": "6 S (4 at 2.97 and 2 at 2.98 Å) [SrS₆ octahedron, angles 82 to 98°]", "Th": "6 S (2 at 2.76 and 4 at 2.85 Å) [ThS₆ octahedron, angles 83 to 97°]", "S1": "1 Th at 2.76 Å, 2 Sr at 2.97 Å and 3 K (2 at 3.17 and 1 at 3.34 Å)", "S2": "2 Th at 2.85 Å, 1 Sr at 2.98 Å and 3 K (1 at 3.14 and 2 at 3.28 Å)"}, "lowest_mixture_of_other_formulas": [{"formula": "K2ThS3", "space_group": "C2/m", "share_of_atoms": 0.75, "formation_energy_eV_per_atom": -1.986, "structure_is_from": "Alexandria"}, {"formula": "SrS", "space_group": "Fm-3m", "share_of_atoms": 0.25, "formation_energy_eV_per_atom": -2.489, "structure_is_from": "the Materials Project"}], "energy_above_that_mixture_meV_per_atom": 10}, "structure": {"cell": {"a": 7.362, "b": 4.252, "c": 7.654, "beta": 108.5}, "sites": [["K", "1a", 0, 0, 0], ["K", "1e", 0.5, 0.5, 0], ["Sr", "1f", 0, 0.5, 0.5], ["Th", "1g", 0.5, 0, 0.5], ["S", "2m", 0.2585, 0, 0.712], ["S", "2n", 0.279, 0.5, 0.2897]], "relaxed_in": "r²SCAN+rVV10", "before_relaxation": {"source": "a calculated one from the Alexandria database", "space_group": "P2/m", "cell": {"a": 7.429, "b": 4.28, "c": 7.77, "beta": 108.43}, "sites": [["K", "1a", 0, 0, 0], ["K", "1e", 0.5, 0.5, 0], ["Sr", "1f", 0, 0.5, 0.5], ["Th", "1g", 0.5, 0, 0.5], ["S", "2m", 0.2588, 0, 0.7085], ["S", "2n", 0.2819, 0.5, 0.2936]]}}, "notes_on_the_results": {"notes": ["Through its 6 S, Sr shares edges with 2 Sr and 4 Th. Through its 6 S, Th shares edges with 4 Sr and 2 Th. That count leaves out K.", "No moments survive from a start with parallel spins.", "The band gap is indirect, from the zone-boundary point k = (0.5, 0, −0.5) to Γ. The least direct gap lies at Γ. Here k is in the reciprocal axes of the conventional cell."], "on_the_method": {"known_error": "On compounds with a large volume per atom in our tests, it missed measured formation enthalpies by 0.06 eV per atom and volumes by 1.7% on average. Its competing phases and elements may have used any of our builds. Put on one zero, their energies agreed within 0.13 meV per atom in nine of ten, but about one magnetic run in fifty ended in another state."}}, "run_times": {"relaxation_and_ground_state": ["The learned potential PET-MAD, first guess at the structure, which DFT may not use (8 atoms): 8 s on 4 vCPUs (Intel Xeon).", "Our DFT code, r²SCAN+rVV10 single point, 3 runs (8 atoms): from 4 s (32 k-points) to 13 s (168 k-points) on 4 vCPUs, summing to 26 s.", "Our DFT code, r²SCAN+rVV10 relaxation (8 atoms, 48 k-points, 5 steps): 7 s on 16 vCPUs (Intel Xeon).", "Our DFT code, r²SCAN+rVV10 single point with band energies (8 atoms, 48 k-points, bands at 108 k-points): 8 s on 16 vCPUs (Intel Xeon).", "Our DFT code, r²SCAN+rVV10 single point with band energies (8 atoms, 48 k-points, bands at 30 k-points): 6 s on 4 vCPUs (AMD EPYC).", "Our DFT code, r²SCAN+rVV10+SOC single point with band energies (8 atoms, 32 k-points, bands at 11 k-points): 8 s on 16 vCPUs (Intel Xeon).", "Together these used 8.8 vCPU-minutes."]}}